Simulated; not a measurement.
{"formula": "Ba2ScCmO6", "space_group": "Fm-3m", "property": "electric field gradients and quadrupole couplings", "method": {"name": "r²SCAN", "program": "dft", "known_error": "In our tests on 74 crystals, none a known magnet or with a U, 83 quadrupole couplings lay typically 10% from the measured ones, but small ones can be far off, and in four salts with nearly degenerate d orbitals Fe's Mössbauer splittings were mostly 1.6 to 3 times too large."}, "notes": ["The gradients are for atoms at rest. Vzz is the tensor's principal value of largest size. A coupling is the size of eQVzz/h, for the isotope's tabulated quadrupole moment Q (Stone, IAEA, INDC(NDS)-0833, 2021).", "Spin–orbit coupling is left out, which can move the gradients at and beside Cm. In our tests it moved some heavy elements' by next to nothing, and Bi's in Bi₂Se₃ by over half.", "The remaining notes are on the crystal's structure and ground state.", "Nearly all the compounds of Cm from which the hull is built are copies of like elements' compounds, so a missing competing phase is likelier than usual.", "A partly filled 5f shell has several states in r²SCAN, and a calculation can end in one that is up to 0.1 eV per atom above the lowest, with another gap and another ranking of the magnetic orders.", "The ground state's moments on curium are the spins alone, without the orbital moments that spin–orbit coupling brings. The real moments on curium, and their order, may be quite different, or they may vanish.", "r²SCAN can choose the wrong magnetic order in a metal."], "caution": "Some of these results are doubtful; see the notes after them.", "values": {"sites": {"Ba": {"Vzz_1e21_V_per_m2": -1.11, "asymmetry": 0.0, "isotope": "137Ba", "quadrupole_coupling_size_MHz": 6.34, "highest_NQR_line_MHz": 3.17}, "Sc": {"Vzz_1e21_V_per_m2": 1.91, "asymmetry": 0.0, "isotope": "45Sc", "quadrupole_coupling_size_MHz": 10.2, "highest_NQR_line_MHz": 2.18}, "Cm": {"Vzz_1e21_V_per_m2": null}, "O": {"Vzz_1e21_V_per_m2": 5.48, "asymmetry": 0.0, "Vzz_axis": "along ⟨100⟩ (along its bonds to Cm and Sc)", "isotope": "17O", "quadrupole_coupling_size_MHz": 3.39, "highest_NQR_line_MHz": 1.02}}}, "structure": {"cell": {"a": 8.479}, "sites": [["Ba", "8c", 0.25, 0.25, 0.25], ["Sc", "4a", 0, 0, 0], ["Cm", "4b", 0.5, 0.5, 0.5], ["O", "24e", 0.2473, 0, 0]], "relaxed_in": "r²SCAN", "starting_structure": "a guess, made by putting other elements into another crystal's structure, with its cell estimated from like compounds, by learned potentials and a fit to DFT's volumes"}, "ground_state": {"method": "r²SCAN", "program": "dft", "energy_above_hull_meV_per_atom": 12, "magnetic_order": "ferromagnetic"}, "notes_on_the_results": {"notes": ["In 10²¹ V/m², Vzz comes out as +20.0 (asymmetry 0.00) at Cm. That isn't given as a value, since the f shell may be partly filled, and this calculation can't be relied on for which of its orbitals are filled.", "Among the atoms of O, Vzz lies along 3 different directions.", "By Löwdin's projections, O's p orbital along the axis of Vzz holds 1.49 electrons, and the two across it 1.68 each on average. These counts move charge from anions to cations, so they compare only between sites with like neighbours, and to about 0.03 electron. In our tests an imbalance of under 0.2 electron followed the gradient poorly.", "At Ba and Sc, a coarser mesh of k-points may change the gradient by up to a quarter, or by 0.04 × 10²¹ V/m² where it is small.", "The gradients are those of the magnetic state, whose order, uneven filling of the orbitals or slight distortion can give a site a gradient or an asymmetry that the structure's symmetry forbids. Where it makes a site's atoms differ, the largest is given. Vzz runs from +2.62 to +5.48 at O. An NQR line leaves out the hyperfine field of that order, which would split it.", "The remaining notes are on the crystal's structure and ground state.", "A distortion to a lower symmetry strains the crystal by up to 1.1% and shifts atoms by up to 0.04 Å, which is averaged out in the structure that is given.", "r²SCAN puts the filled 5f levels of curium too high and the empty ones too low, which can close a gap, and then makes its magnetic order unreliable. Such salts are usually insulators, so the real crystal may well have a gap."]}, "run_times": {"this_property": ["r²SCAN single point with electric field gradients, 2 runs (10 atoms, spin-polarised): 42 s (11×11×11 k-mesh) and 92 s (14×14×14 k-mesh) on 16 vCPUs (Intel Xeon).", "r²SCAN single point (10 atoms, 600 k-points, spin-polarised): 22 s on 16 vCPUs (Intel Xeon).", "Together these used 42 vCPU-minutes."]}}